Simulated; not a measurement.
{"material": "amorphous Si₅₃Y₃₀Al₁₇ oxide", "nominal_atomic_percent": {"Al": 6.15, "O": 63.83, "Si": 19.17, "Y": 10.85}, "how_its_cells_were_made": "The learned potential PET-MAD-S 1.6 cooled 6 melts of about 100 atoms (starting temperature 4000 to 4100 K) at 87 to 91 K/ps, with its pressure corrected to DFT's, to 45% of their starting temperature, and then to 300 K in a few ps. VASP, in r²SCAN+rVV10 without spin, then relaxed each glass's atoms and volume at 0 K. Springs kept the hot anions from pairing. So fast a quench leaves more disorder than a real glass has, and the composition may really crystallise or unmix.", "cell": "Number 5 of 6. One cell's values scatter about the glass's.", "atoms_in_the_cell": {"Al": 5, "O": 62, "Si": 19, "Y": 11}, "structure": {"method": "A learned potential's quench, last relaxed in r²SCAN+rVV10 by our DFT code.", "cubic_cell_side_angstrom": 10.715, "positions_angstrom": {"Al": [[0.24, 0.68, 3.72], [6.64, 9.03, 3.52], [1.57, 5.91, 4.59], [2.76, 1.61, 1.66], [6.45, 0.65, 5.53]], "O": [[3.83, 7.05, 8.77], [1.12, 8.97, 6.85], [3.14, 2.23, 6.99], [2.85, 8.84, 1.62], [5.41, 6.35, 6.48], [9.28, 6.72, 10.63], [9.73, 5.15, 2.99], [8.36, 8.73, 3.12], [6.54, 7.24, 4.15], [2.14, 8.74, 4.2], [9.31, 2.29, 7.43], [2.69, 3.0, 3.07], [7.31, 10.43, 9.52], [9.75, 10.32, 7.49], [5.4, 9.09, 8.49], [9.03, 9.51, 0.72], [8.2, 0.41, 5.48], [5.0, 3.11, 8.76], [5.93, 9.81, 4.93], [4.75, 5.72, 2.78], [1.18, 6.43, 8.27], [4.15, 0.52, 2.29], [0.37, 7.13, 5.05], [5.34, 4.74, 0.03], [1.26, 4.23, 4.99], [3.21, 4.9, 7.65], [0.56, 3.5, 9.12], [1.42, 0.56, 8.29], [1.02, 1.7, 4.98], [1.49, 0.57, 2.51], [2.38, 0.51, 0.11], [8.55, 8.47, 6.13], [1.74, 2.89, 0.75], [6.23, 2.14, 4.47], [2.48, 5.42, 10.32], [10.7, 2.77, 3.06], [6.79, 4.72, 4.12], [2.79, 9.31, 9.08], [5.08, 8.73, 2.72], [7.02, 10.59, 2.35], [8.1, 6.75, 8.35], [7.27, 6.12, 1.84], [3.66, 8.8, 6.64], [4.29, 2.66, 0.88], [9.66, 0.33, 2.62], [8.14, 2.95, 2.28], [5.77, 1.34, 6.96], [6.63, 2.31, 10.69], [8.14, 3.98, 8.95], [3.13, 6.15, 5.37], [0.4, 8.4, 2.15], [7.22, 3.83, 6.42], [4.12, 0.81, 8.89], [6.78, 8.08, 10.43], [2.02, 6.44, 2.89], [10.51, 9.89, 4.92], [0.17, 9.24, 9.46], [10.28, 1.48, 10.52], [4.72, 3.98, 5.66], [10.05, 3.93, 0.69], [9.5, 4.93, 6.88], [4.96, 9.87, 0.28]], "Si": [[8.56, 3.71, 7.36], [6.21, 3.62, 5.16], [1.87, 8.06, 2.66], [6.07, 9.43, 9.91], [4.26, 9.71, 1.73], [0.39, 2.9, 10.63], [4.5, 1.91, 7.75], [1.35, 2.98, 3.96], [8.53, 10.03, 2.15], [2.74, 0.19, 9.32], [2.62, 5.95, 8.82], [0.54, 9.89, 8.05], [9.12, 9.94, 5.98], [6.29, 5.95, 3.11], [5.29, 3.17, 10.35], [9.54, 3.71, 2.29], [3.92, 8.54, 8.17], [0.88, 8.63, 5.3], [4.14, 5.33, 6.38]], "Y": [[6.24, 1.91, 2.18], [9.35, 6.99, 2.03], [4.44, 7.98, 4.94], [8.34, 1.68, 9.43], [8.74, 8.6, 9.37], [1.13, 2.75, 7.07], [7.09, 5.94, 10.27], [3.32, 4.74, 1.42], [7.71, 6.48, 6.26], [0.46, 10.28, 0.83], [10.17, 5.51, 9.04]]}}, "density": {"method": "The volume that VASP's r²SCAN+rVV10 gave after the learned potential's quench.", "known_error": "It was 4% from the measured density (root mean square) in 45 oxide glasses and dense films.", "g_per_cm3": 3.56}, "thermal_conductivity": {"method": "Calculated by the harmonic theory of Allen and Feldman, in r²SCAN+rVV10 without spin, by our plane-wave PAW DFT code. That relaxed the cell's atoms again at its volume, to 0.003 eV/Å, and found its force constants by perturbation theory, at 500 eV and Γ. They were interpolated to 4×4×4 wavevectors, with the long-ranged forces of the Born charges. A mode's diffusivity sums its couplings to the others by the heat flux, and we gave that sum's delta function a Gaussian's standard deviation of 1.4 meV, which is four spacings of the lower half of the modes. The modes have Bose–Einstein statistics, and the structure is frozen at every temperature. Anharmonicity, the long free paths of sound waves, any electrons' heat and a film's interfaces are left out.", "known_error": "It usually reads low, and it failed its check on films. For about 55 bulk oxide glasses at room temperature, it gave a median 0.8 of the measured value, and 0.65 to 1.1 for eight in ten. About a quarter of those were measured as diffusivities, which we multiplied by our own heat capacities. For 19 oxide and nitride films the median was 0.8 too, but that range was 0.5 to 1.6, and it predicted the changes between one laboratory's films no better than assuming none. In–Zn and In–Ga–Zn oxides read 0.45 to 0.75, and no oxide of Hf or Zr could be checked. Other temperatures are nearly unchecked, and the cold values can be much lower still, as Si₃N₄'s was at 100 K.", "at_300_k_w_per_m_k": 0.824, "along_x_y_and_z_at_300_k_w_per_m_k": [0.844, 0.844, 0.783], "by_temperature_w_per_m_k": {"100 K": 0.414, "150 K": 0.574, "200 K": 0.686, "250 K": 0.765, "300 K": 0.824, "400 K": 0.902, "500 K": 0.949, "600 K": 0.979}}, "dielectric_response": {"method": "Perturbation theory in r²SCAN+rVV10 by our DFT code, on a shifted 2×2×2 mesh, with the ions' part from the harmonic modes at Γ. One soft mode can dominate that part in a cell.", "known_error": "These weren't themselves checked against measurements. In 356 oxide cells both constants were a median 2% above those of a method in VASP, whose static constant erred by about 25% against measured oxides. That one was 1.6 to 1.8 times too high for five of nine films with much La or Zr, and only 0.4 to 0.6 of the four highest measured constants, those of Nb₂O₅, SrTa₂O₆, LaLuO₃ and a bismuth borate.", "electronic_dielectric_constant": 2.9, "static_dielectric_constant": 9.17, "mean_born_charges_e": {"Al": 2.91, "O": -1.87, "Si": 3.24, "Y": 3.65}}, "run_times": ["r²SCAN+rVV10 relaxation, perturbation theory with a field and Allen–Feldman sums in our DFT code (97 atoms): 447 s on 16 vCPUs (AMD EPYC)."]}